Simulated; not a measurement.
{"material": "amorphous P₁O₂.₁₄N₀.₂₄ on 4H-SiC", "family": "amorphous insulators on GaN and silicon carbide", "design": {"channel": "4H-SiC", "host": "P", "guest": null, "share": 0.4, "nitrogen": 0.1}, "what": "one periodic stack of amorphous P₁O₂.₁₄N₀.₂₄ and 4H-SiC(0001), with two interfaces", "formula": "C120H24N9O76P31Si120", "method": "Quenched from the melt with the learned potential PET-MAD, and partly relaxed in r²SCAN with the channel's inner planes held. The barriers use this stack's line-up, HSE06 edges for the channel, and dielectric-dependent PBE0 edges for the vibrating glass. The channel is two mirrored halves, whose backs are capped with hydrogen and face each other across a gap.", "check_against_measurements": {"summary": "Barriers for holes were compared with 18 photoemission values from three groups, mostly of simple oxides on GaN. A change of insulator within one group's values was 0.63 eV off, against 1.03 eV for predicting no change, but among the metal oxides alone it was hardly better than predicting no change. Barriers for electrons failed the same check (1.6 eV off, no better than no change), and oxynitrides, the interface's own dipole and the other properties are unchecked.", "properties": {"barrier for holes": {"bar": "missed, with an error in a change of 0.63 eV, where 0.5 was allowed and predicting no change gives 1.03", "least_change_taken_as_resolved": "0.65 eV"}}, "failed": {"barrier for electrons": "an error in a change of 1.63 eV, against a bar of 0.50 and 1.60 for predicting no change"}}, "known_limit": "Against 12 measured cases on GaN and SiC, ten of this method's conduction edges were within about 0.8 eV, as often high as low. MgO's was about 3 eV too low, and that of an oxide of Al and Ti 1.5 eV too high. So a change in the barrier for electrons between insulators was no better than predicting none.", "caveats": ["By our own rule, a cell is partly crystallised if its cations' strongest Bragg peak is over half a perfect crystal's. Glassy ones have 0.15 to 0.4 of it, and some lie between.", "The hybrid's gaps of these glasses can miss those of real films by about 2 eV either way. Silica's is 9.9 eV against a measured 8.9 (Afanas'ev and Stesmans, 2000), and MgO's barriers on GaN are 2.3 eV for holes and 0.1 for electrons, against a measured 1.2 and 2.8 (Supardan and colleagues, 2019)."], "quench_ps": 13.8, "partly_crystallised": false, "strongest_bragg_peak_of_the_cations": 0.261, "barriers_ev": {"electrons": 5.774, "holes": -0.235}, "r2scan_gap_at_one_k_point_ev": 0.09, "largest_force_left_ev_angstrom": 0.149, "structure_from_learned_potential": {"lattice_angstrom": [[9.228, 5.328, 0.0], [-9.228, 5.328, 0.0], [0.0, 0.0, 49.93]], "sites_fractional": [["Si", 0.9906, 0.495, 0.5488], ["Si", 0.1634, 0.8347, 0.549], ["Si", 0.0021, 0.9987, 0.5487], ["Si", 0.1734, 0.3414, 0.5505], ["Si", 0.3328, 0.6636, 0.5491], ["Si", 0.3421, 0.1734, 0.5495], ["Si", 0.5054, 0.4979, 0.5484], ["Si", 0.6694, 0.8438, 0.5491], ["Si", 0.502, 0.0024, 0.548], ["Si", 0.6666, 0.3348, 0.5464], ["Si", 0.8396, 0.6734, 0.5486], ["Si", 0.8335, 0.1718, 0.5483], ["C", 0.1637, 0.6649, 0.5382], ["C", 0.3338, 0.0013, 0.5376], ["C", 0.1703, 0.1705, 0.5387], ["C", 0.3383, 0.5013, 0.5363], ["C", 0.4983, 0.833, 0.5366], ["C", 0.5018, 0.3342, 0.5343], ["C", 0.6695, 0.673, 0.5383], ["C", 0.8375, 0.0054, 0.5366], ["C", 0.6673, 0.1678, 0.5348], ["C", 0.8325, 0.504, 0.5354], ["C", 0.002, 0.8361, 0.5346], ["C", 0.0033, 0.3353, 0.537], ["Si", 0.1656, 0.6661, 0.499], ["Si", 0.3334, 0.0005, 0.4987], ["Si", 0.1674, 0.1677, 0.4992], ["Si", 0.3341, 0.4999, 0.4985], ["Si", 0.4996, 0.8328, 0.4984], ["Si", 0.5, 0.3331, 0.4975], ["Si", 0.6671, 0.6681, 0.4989], ["Si", 0.8342, 0.001, 0.4984], ["Si", 0.6666, 0.1667, 0.4976], ["Si", 0.8335, 0.5011, 0.4979], ["Si", 0.0003, 0.8336, 0.4977], ["Si", 0.0008, 0.3335, 0.4986], ["C", 0.1667, 0.5, 0.4859], ["C", 0.3333, 0.8333, 0.4859], ["C", 0.1667, 1.0, 0.4859], ["C", 0.3333, 0.3333, 0.4859], ["C", 0.5, 0.6667, 0.4859], ["C", 0.5, 0.1667, 0.4859], ["C", 0.6667, 0.5, 0.4859], ["C", 0.8333, 0.8333, 0.4859], ["C", 0.6667, 1.0, 0.4859], ["C", 0.8333, 0.3333, 0.4859], ["C", 0.0, 0.6667, 0.4859], ["C", 0.0, 0.1667, 0.4859], ["Si", 0.1667, 0.5, 0.448], ["Si", 0.3333, 0.8333, 0.448], ["Si", 0.1667, 1.0, 0.448], ["Si", 0.3333, 0.3333, 0.448], ["Si", 0.5, 0.6667, 0.448], ["Si", 0.5, 0.1667, 0.448], ["Si", 0.6667, 0.5, 0.448], ["Si", 0.8333, 0.8333, 0.448], ["Si", 0.6667, 1.0, 0.448], ["Si", 0.8333, 0.3333, 0.448], ["Si", 0.0, 0.6667, 0.448], ["Si", 0.0, 0.1667, 0.448], ["C", 0.1667, 0.6667, 0.4354], ["C", 0.3333, 0.0, 0.4354], ["C", 0.1667, 0.1667, 0.4354], ["C", 0.3333, 0.5, 0.4354], ["C", 0.5, 0.8333, 0.4354], ["C", 0.5, 0.3333, 0.4354], ["C", 0.6667, 0.6667, 0.4354], ["C", 0.8333, 0.0, 0.4354], ["C", 0.6667, 0.1667, 0.4354], ["C", 0.8333, 0.5, 0.4354], ["C", 0.0, 0.8333, 0.4354], ["C", 0.0, 0.3333, 0.4354], ["Si", 0.1667, 0.6667, 0.3976], ["Si", 0.3333, 0.0, 0.3976], ["Si", 0.1667, 0.1667, 0.3976], ["Si", 0.3333, 0.5, 0.3976], ["Si", 0.5, 0.8333, 0.3976], ["Si", 0.5, 0.3333, 0.3976], ["Si", 0.6667, 0.6667, 0.3976], ["Si", 0.8333, 0.0, 0.3976], ["Si", 0.6667, 0.1667, 0.3976], ["Si", 0.8333, 0.5, 0.3976], ["Si", 0.0, 0.8333, 0.3976], ["Si", 0.0, 0.3333, 0.3976], ["C", 1.0, 0.5, 0.3851], ["C", 0.1667, 0.8333, 0.3851], ["C", 0.0, 0.0, 0.3851], ["C", 0.1667, 0.3333, 0.3851], ["C", 0.3333, 0.6667, 0.3851], ["C", 0.3333, 0.1667, 0.3851], ["C", 0.5, 0.5, 0.3851], ["C", 0.6667, 0.8333, 0.3851], ["C", 0.5, 1.0, 0.3851], ["C", 0.6667, 0.3333, 0.3851], ["C", 0.8333, 0.6667, 0.3851], ["C", 0.8333, 0.1667, 0.3851], ["Si", 1.0, 0.5, 0.3471], ["Si", 0.1667, 0.8333, 0.3471], ["Si", 0.0, 0.0, 0.3471], ["Si", 0.1667, 0.3333, 0.3471], ["Si", 0.3333, 0.6667, 0.3471], ["Si", 0.3333, 0.1667, 0.3471], ["Si", 0.5, 0.5, 0.3471], ["Si", 0.6667, 0.8333, 0.3471], ["Si", 0.5, 1.0, 0.3471], ["Si", 0.6667, 0.3333, 0.3471], ["Si", 0.8333, 0.6667, 0.3471], ["Si", 0.8333, 0.1667, 0.3471], ["C", 0.1667, 0.6667, 0.3345], ["C", 0.3333, 0.0, 0.3345], ["C", 0.1667, 0.1667, 0.3345], ["C", 0.3333, 0.5, 0.3345], ["C", 0.5, 0.8333, 0.3345], ["C", 0.5, 0.3333, 0.3345], ["C", 0.6667, 0.6667, 0.3345], ["C", 0.8333, 0.0, 0.3345], ["C", 0.6667, 0.1667, 0.3345], ["C", 0.8333, 0.5, 0.3345], ["C", 0.0, 0.8333, 0.3345], ["C", 0.0, 0.3333, 0.3345], ["H", 0.1667, 0.6667, 0.3131], ["H", 0.3333, 0.0, 0.3131], ["H", 0.1667, 0.1667, 0.3131], ["H", 0.3333, 0.5, 0.3131], ["H", 0.5, 0.8333, 0.3131], ["H", 0.5, 0.3333, 0.3131], ["H", 0.6667, 0.6667, 0.3131], ["H", 0.8333, 0.0, 0.3131], ["H", 0.6667, 0.1667, 0.3131], ["H", 0.8333, 0.5, 0.3131], ["H", 0.0, 0.8333, 0.3131], ["H", 0.0, 0.3333, 0.3131], ["Si", 0.9999, 0.4981, 0.0012], ["Si", 0.1669, 0.8389, 1.0], ["Si", 0.0041, 0.0008, 0.0001], ["Si", 0.1637, 0.3339, 0.0016], ["Si", 0.3376, 0.6726, 0.0007], ["Si", 0.3309, 0.1645, 0.0013], ["Si", 0.498, 0.4995, 0.0006], ["Si", 0.6619, 0.834, 0.0006], ["Si", 0.4994, 0.9964, 0.0013], ["Si", 0.6649, 0.3324, 0.0003], ["Si", 0.8321, 0.6667, 0.0001], ["Si", 0.8362, 0.1697, 0.001], ["C", 0.1664, 0.6691, 0.0111], ["C", 0.3344, 0.0002, 0.0132], ["C", 0.1664, 0.1687, 0.0132], ["C", 0.3316, 0.5013, 0.0122], ["C", 0.5001, 0.8338, 0.0147], ["C", 0.4986, 0.3325, 0.0123], ["C", 0.6657, 0.6676, 0.012], ["C", 0.8346, 0.0003, 0.0111], ["C", 0.6671, 0.1663, 0.012], ["C", 0.833, 0.4998, 0.012], ["C", 0.9986, 0.8328, 0.0127], ["C", 0.9994, 0.334, 0.0144], ["Si", 0.1668, 0.6675, 0.0503], ["Si", 0.3334, 0.9997, 0.0509], ["Si", 0.1664, 0.167, 0.0509], ["Si", 0.3331, 0.5004, 0.0506], ["Si", 0.4999, 0.8332, 0.0515], ["Si", 0.4997, 0.333, 0.0506], ["Si", 0.6665, 0.667, 0.0504], ["Si", 0.8337, 0.0, 0.0502], ["Si", 0.6668, 0.1667, 0.0506], ["Si", 0.8333, 0.5, 0.0505], ["Si", 0.9997, 0.8332, 0.0506], ["Si", 0.9998, 0.3333, 0.0515], ["C", 0.1667, 0.5, 0.0629], ["C", 0.3333, 0.8333, 0.0629], ["C", 0.1667, 1.0, 0.0629], ["C", 0.3333, 0.3333, 0.0629], ["C", 0.5, 0.6667, 0.0629], ["C", 0.5, 0.1667, 0.0629], ["C", 0.6667, 0.5, 0.0629], ["C", 0.8333, 0.8333, 0.0629], ["C", 0.6667, 1.0, 0.0629], ["C", 0.8333, 0.3333, 0.0629], ["C", 0.0, 0.6667, 0.0629], ["C", 0.0, 0.1667, 0.0629], ["Si", 0.1667, 0.5, 0.1009], ["Si", 0.3333, 0.8333, 0.1009], ["Si", 0.1667, 1.0, 0.1009], ["Si", 0.3333, 0.3333, 0.1009], ["Si", 0.5, 0.6667, 0.1009], ["Si", 0.5, 0.1667, 0.1009], ["Si", 0.6667, 0.5, 0.1009], ["Si", 0.8333, 0.8333, 0.1009], ["Si", 0.6667, 1.0, 0.1009], ["Si", 0.8333, 0.3333, 0.1009], ["Si", 0.0, 0.6667, 0.1009], ["Si", 0.0, 0.1667, 0.1009], ["C", 0.1667, 0.6667, 0.1135], ["C", 0.3333, 0.0, 0.1135], ["C", 0.1667, 0.1667, 0.1135], ["C", 0.3333, 0.5, 0.1135], ["C", 0.5, 0.8333, 0.1135], ["C", 0.5, 0.3333, 0.1135], ["C", 0.6667, 0.6667, 0.1135], ["C", 0.8333, 0.0, 0.1135], ["C", 0.6667, 0.1667, 0.1135], ["C", 0.8333, 0.5, 0.1135], ["C", 0.0, 0.8333, 0.1135], ["C", 0.0, 0.3333, 0.1135], ["Si", 0.1667, 0.6667, 0.1513], ["Si", 0.3333, 0.0, 0.1513], ["Si", 0.1667, 0.1667, 0.1513], ["Si", 0.3333, 0.5, 0.1513], ["Si", 0.5, 0.8333, 0.1513], ["Si", 0.5, 0.3333, 0.1513], ["Si", 0.6667, 0.6667, 0.1513], ["Si", 0.8333, 0.0, 0.1513], ["Si", 0.6667, 0.1667, 0.1513], ["Si", 0.8333, 0.5, 0.1513], ["Si", 0.0, 0.8333, 0.1513], ["Si", 0.0, 0.3333, 0.1513], ["C", 1.0, 0.5, 0.1638], ["C", 0.1667, 0.8333, 0.1638], ["C", 0.0, 0.0, 0.1638], ["C", 0.1667, 0.3333, 0.1638], ["C", 0.3333, 0.6667, 0.1638], ["C", 0.3333, 0.1667, 0.1638], ["C", 0.5, 0.5, 0.1638], ["C", 0.6667, 0.8333, 0.1638], ["C", 0.5, 1.0, 0.1638], ["C", 0.6667, 0.3333, 0.1638], ["C", 0.8333, 0.6667, 0.1638], ["C", 0.8333, 0.1667, 0.1638], ["Si", 1.0, 0.5, 0.2017], ["Si", 0.1667, 0.8333, 0.2017], ["Si", 0.0, 0.0, 0.2017], ["Si", 0.1667, 0.3333, 0.2017], ["Si", 0.3333, 0.6667, 0.2017], ["Si", 0.3333, 0.1667, 0.2017], ["Si", 0.5, 0.5, 0.2017], ["Si", 0.6667, 0.8333, 0.2017], ["Si", 0.5, 1.0, 0.2017], ["Si", 0.6667, 0.3333, 0.2017], ["Si", 0.8333, 0.6667, 0.2017], ["Si", 0.8333, 0.1667, 0.2017], ["C", 0.1667, 0.6667, 0.2143], ["C", 0.3333, 0.0, 0.2143], ["C", 0.1667, 0.1667, 0.2143], ["C", 0.3333, 0.5, 0.2143], ["C", 0.5, 0.8333, 0.2143], ["C", 0.5, 0.3333, 0.2143], ["C", 0.6667, 0.6667, 0.2143], ["C", 0.8333, 0.0, 0.2143], ["C", 0.6667, 0.1667, 0.2143], ["C", 0.8333, 0.5, 0.2143], ["C", 0.0, 0.8333, 0.2143], ["C", 0.0, 0.3333, 0.2143], ["H", 0.1667, 0.6667, 0.2358], ["H", 0.3333, 0.0, 0.2358], ["H", 0.1667, 0.1667, 0.2358], ["H", 0.3333, 0.5, 0.2358], ["H", 0.5, 0.8333, 0.2358], ["H", 0.5, 0.3333, 0.2358], ["H", 0.6667, 0.6667, 0.2358], ["H", 0.8333, 0.0, 0.2358], ["H", 0.6667, 0.1667, 0.2358], ["H", 0.8333, 0.5, 0.2358], ["H", 0.0, 0.8333, 0.2358], ["H", 0.0, 0.3333, 0.2358], ["O", 0.1849, 0.024, 0.9249], ["O", 0.4833, 0.1573, 0.7423], ["P", 0.807, 0.3333, 0.5965], ["P", 0.0899, 0.6138, 0.8275], ["P", 0.3925, 0.235, 0.7427], ["O", 0.584, 0.4912, 0.8839], ["O", 0.1291, 0.1958, 0.8404], ["O", 0.328, 0.6446, 0.5817], ["O", 0.983, 0.9867, 0.7117], ["O", 0.0278, 0.6525, 0.8029], ["O", 0.4981, 0.8403, 0.9253], ["O", 0.4493, 0.7687, 0.6295], ["O", 0.7224, 0.2176, 0.7622], ["O", 0.79, 0.7905, 0.7398], ["O", 0.1695, 0.8694, 0.9673], ["P", 0.6369, 0.1744, 0.7335], ["O", 0.8687, 0.6967, 0.5811], ["N", 0.3862, 0.2955, 0.7702], ["P", 0.0015, 0.3341, 0.9561], ["O", 0.42, 0.4888, 0.8054], ["O", 0.4319, 0.3402, 0.7196], ["O", 0.2301, 0.0977, 0.7347], ["O", 0.5192, 0.36, 0.8395], ["P", 0.6594, 0.3823, 0.825], ["P", 0.8416, 0.3777, 0.7523], ["O", 0.3807, 0.2006, 0.5819], ["O", 0.0022, 0.8389, 0.6242], ["O", 0.4605, 0.5594, 0.7566], ["O", 0.3069, 0.1413, 0.9688], ["P", 0.5198, 0.3366, 0.5956], ["P", 0.6649, 0.0206, 0.594], ["O", 0.6294, 0.0529, 0.7196], ["O", 0.3499, 0.4462, 0.8573], ["P", 0.5119, 0.6639, 0.6313], ["O", 0.0344, 0.0051, 0.9675], ["N", 0.7585, 0.7722, 0.6889], ["O", 0.0791, 0.2217, 0.7343], ["N", 0.7568, 0.5444, 0.8155], ["P", 0.4963, 0.4928, 0.9367], ["O", 0.5309, 0.2309, 0.6869], ["P", 0.8088, 0.6488, 0.9357], ["O", 0.0044, 0.3465, 0.9265], ["P", 0.6018, 0.6411, 0.6868], ["O", 0.364, 0.7013, 0.9682], ["O", 0.8287, 0.6608, 0.9674], ["O", 0.652, 0.2177, 0.9223], ["P", 0.0766, 0.0783, 0.7351], ["O", 0.5223, 0.3442, 0.6243], ["P", 0.2108, 0.2811, 0.8634], ["O", 0.9419, 0.4549, 0.5806], ["P", 0.6506, 0.3352, 0.9362], ["O", 0.6795, 0.894, 0.5814], ["O", 0.4172, 0.7638, 0.7427], ["P", 0.468, 0.3253, 0.6862], ["O", 0.3759, 0.5198, 0.6193], ["O", 0.6495, 0.7031, 0.6188], ["O", 0.75, 0.3419, 0.7245], ["O", 0.7509, 0.38, 0.8543], ["P", 0.9766, 0.2653, 0.8955], ["O", 0.3431, 0.314, 0.6721], ["O", 0.6358, 0.8381, 0.968], ["O", 0.7547, 0.8893, 0.7842], ["O", 0.7856, 0.4916, 0.9297], ["P", 0.8742, 0.8044, 0.7108], ["O", 0.3738, 0.4912, 0.9243], ["P", 0.1731, 0.0081, 0.9535], ["O", 0.4097, 0.9804, 0.6368], ["N", 0.8028, 0.1764, 0.5833], ["O", 0.5673, 0.9205, 0.6707], ["O", 0.2057, 0.3905, 0.7733], ["P", 0.2463, 0.5116, 0.6024], ["O", 0.5143, 0.3547, 0.9321], ["O", 0.0058, 0.9955, 0.7616], ["O", 0.506, 0.6323, 0.6624], ["P", 0.8461, 0.8557, 0.7681], ["O", 0.6047, 0.4972, 0.6866], ["O", 0.195, 0.3717, 0.5833], ["N", 0.8331, 0.5043, 0.7662], ["O", 0.1399, 0.8386, 0.5815], ["O", 0.5096, 0.6431, 0.7104], ["P", 0.4655, 0.4013, 0.8658], ["O", 0.001, 0.4703, 0.9679], ["O", 0.9512, 0.4004, 0.8828], ["O", 0.6527, 0.6296, 0.9318], ["P", 0.0014, 0.8348, 0.5955], ["O", 0.8402, 0.1303, 0.8959], ["P", 0.1334, 0.3913, 0.7454], ["O", 0.8996, 0.7579, 0.7827], ["O", 0.9921, 0.4345, 0.8311], ["O", 0.1321, 0.5105, 0.6181], ["O", 0.9659, 0.7403, 0.7137], ["O", 0.6616, 0.0181, 0.6238], ["P", 0.9131, 0.4485, 0.857], ["O", 0.518, 0.4695, 0.5804], ["O", 0.8649, 0.1978, 0.9676], ["O", 0.8062, 0.3375, 0.6253], ["P", 0.3764, 0.4357, 0.7783], ["O", 0.0009, 0.6197, 0.8546], ["N", 0.2449, 0.4966, 0.7251], ["P", 0.5051, 0.9267, 0.6452], ["O", 0.6617, 0.3301, 0.9678], ["O", 0.4914, 0.4939, 0.9684], ["P", 0.4991, 0.8388, 0.954], ["O", 0.3355, 0.247, 0.8758], ["O", 0.4991, 0.9732, 0.9687], ["P", 0.3999, 0.6263, 0.7339], ["O", 0.9981, 0.9698, 0.5813], ["N", 0.6638, 0.3338, 0.5812], ["O", 0.2448, 0.684, 0.83], ["N", 0.9929, 0.3924, 0.7519], ["O", 0.1366, 0.3329, 0.968], ["N", 0.1297, 0.3008, 0.8882], ["P", 0.8624, 0.5994, 0.791], ["O", 0.5221, 0.0043, 0.5812], ["O", 0.9259, 0.764, 0.9212], ["O", 0.6348, 0.2566, 0.8097]]}, "structure_after_r2scan": {"lattice_angstrom": [[9.228, 5.328, 0.0], [-9.228, 5.328, 0.0], [0.0, 0.0, 49.93]], "sites_fractional": [["Si", 0.9886, 0.4917, 0.5489], ["Si", 0.1622, 0.8324, 0.5492], ["Si", 0.0006, 0.9962, 0.5489], ["Si", 0.171, 0.3387, 0.55], ["Si", 0.3324, 0.6611, 0.5492], ["Si", 0.3399, 0.1706, 0.5492], ["Si", 0.5037, 0.4953, 0.5483], ["Si", 0.6675, 0.84, 0.5491], ["Si", 0.5007, 0.9994, 0.548], ["Si", 0.6651, 0.3325, 0.5466], ["Si", 0.838, 0.6711, 0.5485], ["Si", 0.8313, 0.168, 0.5485], ["C", 0.1628, 0.6627, 0.5384], ["C", 0.3327, 0.999, 0.5375], ["C", 0.1684, 0.1681, 0.5385], ["C", 0.337, 0.4989, 0.536], ["C", 0.4971, 0.8305, 0.5363], ["C", 0.5005, 0.3319, 0.5342], ["C", 0.6678, 0.6702, 0.538], ["C", 0.8361, 0.0025, 0.5366], ["C", 0.666, 0.1658, 0.5348], ["C", 0.8313, 0.502, 0.5354], ["C", 0.001, 0.8341, 0.5345], ["C", 0.0011, 0.3324, 0.5367], ["Si", 0.1653, 0.6656, 0.4992], ["Si", 0.3332, 0.9999, 0.4989], ["Si", 0.167, 0.1672, 0.4993], ["Si", 0.3341, 0.4995, 0.4985], ["Si", 0.4993, 0.8323, 0.4985], ["Si", 0.4999, 0.3328, 0.4976], ["Si", 0.6668, 0.6676, 0.499], ["Si", 0.8341, 0.0007, 0.4986], ["Si", 0.6664, 0.1664, 0.4978], ["Si", 0.8332, 0.5008, 0.4981], ["Si", 0.0001, 0.8333, 0.4979], ["Si", 0.0002, 0.3328, 0.4987], ["C", 0.1667, 0.5, 0.4859], ["C", 0.3333, 0.8333, 0.4859], ["C", 0.1667, 1.0, 0.4859], ["C", 0.3333, 0.3333, 0.4859], ["C", 0.5, 0.6667, 0.4859], ["C", 0.5, 0.1667, 0.4859], ["C", 0.6667, 0.5, 0.4859], ["C", 0.8333, 0.8333, 0.4859], ["C", 0.6667, 1.0, 0.4859], ["C", 0.8333, 0.3333, 0.4859], ["C", 0.0, 0.6667, 0.4859], ["C", 0.0, 0.1667, 0.4859], ["Si", 0.1667, 0.5, 0.448], ["Si", 0.3333, 0.8333, 0.448], ["Si", 0.1667, 1.0, 0.448], ["Si", 0.3333, 0.3333, 0.448], ["Si", 0.5, 0.6667, 0.448], ["Si", 0.5, 0.1667, 0.448], ["Si", 0.6667, 0.5, 0.448], ["Si", 0.8333, 0.8333, 0.448], ["Si", 0.6667, 1.0, 0.448], ["Si", 0.8333, 0.3333, 0.448], ["Si", 0.0, 0.6667, 0.448], ["Si", 0.0, 0.1667, 0.448], ["C", 0.1667, 0.6667, 0.4354], ["C", 0.3333, 0.0, 0.4354], ["C", 0.1667, 0.1667, 0.4354], ["C", 0.3333, 0.5, 0.4354], ["C", 0.5, 0.8333, 0.4354], ["C", 0.5, 0.3333, 0.4354], ["C", 0.6667, 0.6667, 0.4354], ["C", 0.8333, 0.0, 0.4354], ["C", 0.6667, 0.1667, 0.4354], ["C", 0.8333, 0.5, 0.4354], ["C", 0.0, 0.8333, 0.4354], ["C", 0.0, 0.3333, 0.4354], ["Si", 0.1667, 0.6667, 0.3976], ["Si", 0.3333, 0.0, 0.3976], ["Si", 0.1667, 0.1667, 0.3976], ["Si", 0.3333, 0.5, 0.3976], ["Si", 0.5, 0.8333, 0.3976], ["Si", 0.5, 0.3333, 0.3976], ["Si", 0.6667, 0.6667, 0.3976], ["Si", 0.8333, 0.0, 0.3976], ["Si", 0.6667, 0.1667, 0.3976], ["Si", 0.8333, 0.5, 0.3976], ["Si", 0.0, 0.8333, 0.3976], ["Si", 0.0, 0.3333, 0.3976], ["C", 1.0, 0.5, 0.3851], ["C", 0.1667, 0.8333, 0.3851], ["C", 0.0, 0.0, 0.3851], ["C", 0.1667, 0.3333, 0.3851], ["C", 0.3333, 0.6667, 0.3851], ["C", 0.3333, 0.1667, 0.3851], ["C", 0.5, 0.5, 0.3851], ["C", 0.6667, 0.8333, 0.3851], ["C", 0.5, 1.0, 0.3851], ["C", 0.6667, 0.3333, 0.3851], ["C", 0.8333, 0.6667, 0.3851], ["C", 0.8333, 0.1667, 0.3851], ["Si", 1.0, 0.5, 0.3471], ["Si", 0.1667, 0.8333, 0.3471], ["Si", 0.0, 0.0, 0.3471], ["Si", 0.1667, 0.3333, 0.3471], ["Si", 0.3333, 0.6667, 0.3471], ["Si", 0.3333, 0.1667, 0.3471], ["Si", 0.5, 0.5, 0.3471], ["Si", 0.6667, 0.8333, 0.3471], ["Si", 0.5, 1.0, 0.3471], ["Si", 0.6667, 0.3333, 0.3471], ["Si", 0.8333, 0.6667, 0.3471], ["Si", 0.8333, 0.1667, 0.3471], ["C", 0.1667, 0.6667, 0.3345], ["C", 0.3333, 0.0, 0.3345], ["C", 0.1667, 0.1667, 0.3345], ["C", 0.3333, 0.5, 0.3345], ["C", 0.5, 0.8333, 0.3345], ["C", 0.5, 0.3333, 0.3345], ["C", 0.6667, 0.6667, 0.3345], ["C", 0.8333, 0.0, 0.3345], ["C", 0.6667, 0.1667, 0.3345], ["C", 0.8333, 0.5, 0.3345], ["C", 0.0, 0.8333, 0.3345], ["C", 0.0, 0.3333, 0.3345], ["H", 0.1667, 0.6667, 0.3131], ["H", 0.3333, 0.0, 0.3131], ["H", 0.1667, 0.1667, 0.3131], ["H", 0.3333, 0.5, 0.3131], ["H", 0.5, 0.8333, 0.3131], ["H", 0.5, 0.3333, 0.3131], ["H", 0.6667, 0.6667, 0.3131], ["H", 0.8333, 0.0, 0.3131], ["H", 0.6667, 0.1667, 0.3131], ["H", 0.8333, 0.5, 0.3131], ["H", 0.0, 0.8333, 0.3131], ["H", 0.0, 0.3333, 0.3131], ["Si", 0.9999, 0.4985, 0.001], ["Si", 0.1668, 0.8383, 0.9998], ["Si", 0.0038, 0.0003, 0.9997], ["Si", 0.1636, 0.3339, 0.0012], ["Si", 0.3376, 0.6723, 0.0003], ["Si", 0.3308, 0.1644, 0.0009], ["Si", 0.4985, 0.4997, 0.9999], ["Si", 0.6619, 0.8337, 0.0002], ["Si", 0.4994, 0.9965, 0.0009], ["Si", 0.6649, 0.332, 1.0], ["Si", 0.832, 0.6664, 0.9997], ["Si", 0.8362, 0.1703, 0.0006], ["C", 0.1667, 0.669, 0.0111], ["C", 0.3346, 0.0003, 0.0131], ["C", 0.1662, 0.1687, 0.013], ["C", 0.3322, 0.5012, 0.0119], ["C", 0.5001, 0.8338, 0.0146], ["C", 0.4987, 0.3327, 0.0121], ["C", 0.6658, 0.6675, 0.0119], ["C", 0.8345, 0.0004, 0.0108], ["C", 0.6669, 0.1663, 0.012], ["C", 0.8328, 0.4997, 0.012], ["C", 0.9982, 0.8322, 0.0126], ["C", 0.9996, 0.3342, 0.0144], ["Si", 0.1667, 0.6675, 0.0501], ["Si", 0.3336, 0.9997, 0.0507], ["Si", 0.1664, 0.1671, 0.0506], ["Si", 0.3331, 0.5003, 0.0503], ["Si", 0.4999, 0.8332, 0.0512], ["Si", 0.4995, 0.3329, 0.0503], ["Si", 0.6665, 0.667, 0.0502], ["Si", 0.8337, 0.9999, 0.05], ["Si", 0.6666, 0.1664, 0.0503], ["Si", 0.8333, 0.4999, 0.0503], ["Si", 0.9995, 0.833, 0.0504], ["Si", 0.9998, 0.3333, 0.0513], ["C", 0.1667, 0.5, 0.0629], ["C", 0.3333, 0.8333, 0.0629], ["C", 0.1667, 1.0, 0.0629], ["C", 0.3333, 0.3333, 0.0629], ["C", 0.5, 0.6667, 0.0629], ["C", 0.5, 0.1667, 0.0629], ["C", 0.6667, 0.5, 0.0629], ["C", 0.8333, 0.8333, 0.0629], ["C", 0.6667, 1.0, 0.0629], ["C", 0.8333, 0.3333, 0.0629], ["C", 0.0, 0.6667, 0.0629], ["C", 0.0, 0.1667, 0.0629], ["Si", 0.1667, 0.5, 0.1009], ["Si", 0.3333, 0.8333, 0.1009], ["Si", 0.1667, 1.0, 0.1009], ["Si", 0.3333, 0.3333, 0.1009], ["Si", 0.5, 0.6667, 0.1009], ["Si", 0.5, 0.1667, 0.1009], ["Si", 0.6667, 0.5, 0.1009], ["Si", 0.8333, 0.8333, 0.1009], ["Si", 0.6667, 1.0, 0.1009], ["Si", 0.8333, 0.3333, 0.1009], ["Si", 0.0, 0.6667, 0.1009], ["Si", 0.0, 0.1667, 0.1009], ["C", 0.1667, 0.6667, 0.1135], ["C", 0.3333, 0.0, 0.1135], ["C", 0.1667, 0.1667, 0.1135], ["C", 0.3333, 0.5, 0.1135], ["C", 0.5, 0.8333, 0.1135], ["C", 0.5, 0.3333, 0.1135], ["C", 0.6667, 0.6667, 0.1135], ["C", 0.8333, 0.0, 0.1135], ["C", 0.6667, 0.1667, 0.1135], ["C", 0.8333, 0.5, 0.1135], ["C", 0.0, 0.8333, 0.1135], ["C", 0.0, 0.3333, 0.1135], ["Si", 0.1667, 0.6667, 0.1513], ["Si", 0.3333, 0.0, 0.1513], ["Si", 0.1667, 0.1667, 0.1513], ["Si", 0.3333, 0.5, 0.1513], ["Si", 0.5, 0.8333, 0.1513], ["Si", 0.5, 0.3333, 0.1513], ["Si", 0.6667, 0.6667, 0.1513], ["Si", 0.8333, 0.0, 0.1513], ["Si", 0.6667, 0.1667, 0.1513], ["Si", 0.8333, 0.5, 0.1513], ["Si", 0.0, 0.8333, 0.1513], ["Si", 0.0, 0.3333, 0.1513], ["C", 1.0, 0.5, 0.1638], ["C", 0.1667, 0.8333, 0.1638], ["C", 0.0, 0.0, 0.1638], ["C", 0.1667, 0.3333, 0.1638], ["C", 0.3333, 0.6667, 0.1638], ["C", 0.3333, 0.1667, 0.1638], ["C", 0.5, 0.5, 0.1638], ["C", 0.6667, 0.8333, 0.1638], ["C", 0.5, 1.0, 0.1638], ["C", 0.6667, 0.3333, 0.1638], ["C", 0.8333, 0.6667, 0.1638], ["C", 0.8333, 0.1667, 0.1638], ["Si", 1.0, 0.5, 0.2017], ["Si", 0.1667, 0.8333, 0.2017], ["Si", 0.0, 0.0, 0.2017], ["Si", 0.1667, 0.3333, 0.2017], ["Si", 0.3333, 0.6667, 0.2017], ["Si", 0.3333, 0.1667, 0.2017], ["Si", 0.5, 0.5, 0.2017], ["Si", 0.6667, 0.8333, 0.2017], ["Si", 0.5, 1.0, 0.2017], ["Si", 0.6667, 0.3333, 0.2017], ["Si", 0.8333, 0.6667, 0.2017], ["Si", 0.8333, 0.1667, 0.2017], ["C", 0.1667, 0.6667, 0.2143], ["C", 0.3333, 0.0, 0.2143], ["C", 0.1667, 0.1667, 0.2143], ["C", 0.3333, 0.5, 0.2143], ["C", 0.5, 0.8333, 0.2143], ["C", 0.5, 0.3333, 0.2143], ["C", 0.6667, 0.6667, 0.2143], ["C", 0.8333, 0.0, 0.2143], ["C", 0.6667, 0.1667, 0.2143], ["C", 0.8333, 0.5, 0.2143], ["C", 0.0, 0.8333, 0.2143], ["C", 0.0, 0.3333, 0.2143], ["H", 0.1667, 0.6667, 0.2358], ["H", 0.3333, 0.0, 0.2358], ["H", 0.1667, 0.1667, 0.2358], ["H", 0.3333, 0.5, 0.2358], ["H", 0.5, 0.8333, 0.2358], ["H", 0.5, 0.3333, 0.2358], ["H", 0.6667, 0.6667, 0.2358], ["H", 0.8333, 0.0, 0.2358], ["H", 0.6667, 0.1667, 0.2358], ["H", 0.8333, 0.5, 0.2358], ["H", 0.0, 0.8333, 0.2358], ["H", 0.0, 0.3333, 0.2358], ["O", 0.1864, 0.0198, 0.9248], ["O", 0.4368, 0.0483, 0.7406], ["P", 0.8025, 0.3253, 0.5968], ["P", 0.052, 0.482, 0.8255], ["P", 0.3611, 0.1417, 0.7388], ["O", 0.5874, 0.4651, 0.8842], ["O", 0.1243, 0.15, 0.8462], ["O", 0.3315, 0.6398, 0.5816], ["O", 0.9483, 0.8828, 0.7106], ["O", 0.9921, 0.5221, 0.8007], ["O", 0.4977, 0.8383, 0.9249], ["O", 0.4408, 0.7447, 0.6312], ["O", 0.6745, 0.1099, 0.7646], ["O", 0.7635, 0.7018, 0.7422], ["O", 0.1695, 0.8678, 0.9672], ["P", 0.5899, 0.0558, 0.7363], ["O", 0.8666, 0.6938, 0.581], ["N", 0.3387, 0.1951, 0.7656], ["P", 0.0012, 0.3367, 0.9557], ["O", 0.3734, 0.37, 0.8049], ["O", 0.4302, 0.2538, 0.7168], ["O", 0.2034, 0.0166, 0.7269], ["O", 0.5038, 0.3071, 0.8427], ["P", 0.6215, 0.3011, 0.8251], ["P", 0.7926, 0.2674, 0.7525], ["O", 0.378, 0.1969, 0.5815], ["O", 0.9963, 0.8308, 0.6244], ["O", 0.4077, 0.4639, 0.7576], ["O", 0.3066, 0.1405, 0.9684], ["P", 0.5159, 0.3315, 0.5956], ["P", 0.6605, 0.0113, 0.5946], ["O", 0.5799, 0.9278, 0.7248], ["O", 0.3474, 0.4091, 0.8587], ["P", 0.5012, 0.6393, 0.6337], ["O", 0.0345, 0.0036, 0.9672], ["N", 0.7136, 0.6861, 0.6916], ["O", 0.0229, 0.1074, 0.7355], ["N", 0.7341, 0.4588, 0.8151], ["P", 0.4995, 0.4922, 0.9359], ["O", 0.4985, 0.1569, 0.6763], ["P", 0.8118, 0.6473, 0.9353], ["O", 0.0023, 0.3483, 0.926], ["P", 0.5589, 0.5583, 0.6872], ["O", 0.363, 0.7011, 0.9678], ["O", 0.8281, 0.6599, 0.9671], ["O", 0.6526, 0.2158, 0.922], ["P", 0.0464, 0.9786, 0.733], ["O", 0.5133, 0.3358, 0.6243], ["P", 0.2103, 0.248, 0.8675], ["O", 0.9357, 0.4457, 0.5803], ["P", 0.6522, 0.3334, 0.936], ["O", 0.6764, 0.8858, 0.5813], ["O", 0.3447, 0.6489, 0.7385], ["P", 0.4318, 0.2443, 0.6824], ["O", 0.3669, 0.5013, 0.6187], ["O", 0.6404, 0.6805, 0.6218], ["O", 0.7003, 0.2181, 0.7247], ["O", 0.7092, 0.2757, 0.8525], ["P", 0.9767, 0.2156, 0.9015], ["O", 0.2925, 0.2254, 0.6735], ["O", 0.6347, 0.8362, 0.9677], ["O", 0.7698, 0.8099, 0.7883], ["O", 0.7877, 0.4893, 0.9298], ["P", 0.8318, 0.7036, 0.7122], ["O", 0.3781, 0.4914, 0.9233], ["P", 0.1727, 0.0062, 0.9534], ["O", 0.3853, 0.9437, 0.6322], ["N", 0.7977, 0.1687, 0.5835], ["O", 0.5425, 0.9089, 0.6713], ["O", 0.1556, 0.2811, 0.7738], ["P", 0.2444, 0.5067, 0.6023], ["O", 0.5156, 0.3524, 0.9325], ["O", 0.0017, 0.8928, 0.7599], ["O", 0.4773, 0.5888, 0.6637], ["P", 0.8414, 0.7639, 0.7696], ["O", 0.5585, 0.4175, 0.6799], ["O", 0.1881, 0.3675, 0.5827], ["N", 0.782, 0.396, 0.7651], ["O", 0.137, 0.8359, 0.5816], ["O", 0.4544, 0.5267, 0.7105], ["P", 0.4635, 0.3665, 0.8678], ["O", 0.0024, 0.4733, 0.9677], ["O", 0.8816, 0.2624, 0.8818], ["O", 0.6559, 0.6275, 0.9306], ["P", 0.9987, 0.8312, 0.5958], ["O", 0.8804, 0.0798, 0.9148], ["P", 0.0818, 0.2766, 0.7459], ["O", 0.8919, 0.6576, 0.781], ["O", 0.9422, 0.3031, 0.8301], ["O", 0.1314, 0.5125, 0.6171], ["O", 0.9106, 0.6253, 0.7127], ["O", 0.6516, 0.0024, 0.624], ["P", 0.8683, 0.3279, 0.8555], ["O", 0.5172, 0.4655, 0.5802], ["O", 0.8646, 0.201, 0.9675], ["O", 0.8033, 0.3304, 0.6255], ["P", 0.3279, 0.3287, 0.7775], ["O", 0.9714, 0.498, 0.8532], ["N", 0.1943, 0.3718, 0.7246], ["P", 0.4812, 0.9025, 0.6452], ["O", 0.6625, 0.327, 0.9676], ["O", 0.4936, 0.4962, 0.9677], ["P", 0.499, 0.8381, 0.9536], ["O", 0.3365, 0.2202, 0.881], ["O", 0.4996, 0.973, 0.9683], ["P", 0.3408, 0.5131, 0.7333], ["O", 0.9958, 0.9662, 0.5814], ["N", 0.6602, 0.3285, 0.5814], ["O", 0.2058, 0.5408, 0.8268], ["N", 0.9449, 0.2855, 0.7516], ["O", 0.1359, 0.334, 0.9678], ["N", 0.1309, 0.2808, 0.8911], ["P", 0.8334, 0.495, 0.7899], ["O", 0.5204, 0.9979, 0.5809], ["O", 0.9303, 0.7617, 0.9209], ["O", 0.565, 0.1711, 0.809]]}, "definitions": "The barrier for holes is the channel's valence edge less the insulator's, and that for electrons is the insulator's conduction edge less the channel's. By our own rule, the glass's valence edge passes over one filled level for every 20 anions, which in oxides usually puts it 0.2 to 0.7 eV under the highest, and with nitrogen can put it further. Its conduction edge passes over up to as many empty levels that are spread over fewer than ten atoms.", "run_times": ["r²SCAN and HSE06 on the channel's crystal (8 atoms): 8 s on 16 vCPUs (Intel Xeon).", "melt, quench and vibrations of the glass with PET-MAD, 6 runs (115 atoms): 1,892 to 2,780 s each on 4 vCPUs (AMD EPYC).", "r²SCAN relaxation of the glass in the DFT code, 4 runs (115 atoms): 360 to 850 s each on 16 vCPUs (AMD EPYC, Intel Xeon).", "levels of the glass in the DFT code, once with HSE06 and twice with dielectric-dependent PBE0, 4 runs (115 atoms): 270 to 405 s each on 16 vCPUs (AMD EPYC).", "r²SCAN relaxation of the glass in the DFT code, with no result, 2 runs: 661 to 1,967 s each on 16 vCPUs (AMD EPYC).", "melt and quench of the insulator on the channel with PET-MAD, 10 runs (284 atoms): 868 to 2,137 s each on 16 vCPUs (AMD EPYC, Intel Xeon).", "r²SCAN relaxation of the stack in the DFT code, 10 runs (380 atoms): 439 to 1,037 s each on 16 vCPUs (Intel Xeon)."]}